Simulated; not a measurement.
{"formula": "SrCdAsH", "space_group": "P6_3mc", "property": "electric field gradients and quadrupole couplings", "method": {"name": "r²SCAN", "program": "dft", "known_error": "In our tests on 74 crystals, 83 quadrupole couplings of various elements lay typically 10% from the measured ones, and within 25% four times in five, though small ones can be far off."}, "notes": ["The gradients are for atoms at rest. Vzz is the tensor's principal value of largest size. A coupling is the size of eQVzz/h, for the isotope's tabulated quadrupole moment Q (Stone, IAEA, INDC(NDS)-0833, 2021).", "Our tests had no ²H.", "The remaining notes are on the crystal's structure and ground state.", "The gap in r²SCAN is typically 20 to 30% too narrow, by our tests."], "values": {"sites": {"Sr": {"Vzz_1e21_V_per_m2": -0.097, "asymmetry": 0.0, "isotope": "87Sr", "quadrupole_coupling_size_MHz": 0.716, "highest_NQR_line_MHz": 0.119}, "Cd": {"Vzz_1e21_V_per_m2": -2.31, "asymmetry": 0.0}, "As": {"Vzz_1e21_V_per_m2": -8.83, "asymmetry": 0.0, "Vzz_axis": "along c", "isotope": "75As", "quadrupole_coupling_size_MHz": 66.4, "highest_NQR_line_MHz": 33.2}, "H": {"Vzz_1e21_V_per_m2": 0.32, "asymmetry": 0.0, "isotope": "2H", "quadrupole_coupling_size_MHz": 0.022, "highest_NQR_line_MHz": 0.017}}}, "structure": {"cell": {"a": 4.447, "c": 10.368}, "sites": [["Sr", "2b", "1/3", "2/3", 0], ["Cd", "2a", 0, 0, 0.2443], ["As", "2b", "1/3", "2/3", 0.321], ["H", "2a", 0, 0, 0.0629]], "relaxed_in": "r²SCAN", "starting_structure": "a calculated one from the Alexandria database"}, "ground_state": {"method": "r²SCAN", "program": "dft", "energy_above_hull_meV_per_atom": 0, "magnetic_order": "none"}, "notes_on_the_results": {"notes": ["By Löwdin's projections, As's p orbital along the axis of Vzz holds 1.51 electrons, and the two across it 1.44 each on average. These counts move charge from anions to cations, so they compare only between sites with like neighbours, and to about 0.03 electron. In our tests an imbalance of under 0.2 electron followed the gradient poorly."]}, "run_times": {"this_property": ["r²SCAN single point with electric field gradients (8 atoms, 324 k-points): 14 s on 4 vCPUs (Intel Xeon).", "r²SCAN single point (8 atoms, 324 k-points): 22 s on 4 vCPUs (Intel Xeon).", "Together these used 2.4 vCPU-minutes."]}}